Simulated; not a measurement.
{"formula": "BaPbF6", "space_group": "R-3", "property": "elastic stiffness", "method": {"name": "r²SCAN, from the stresses under strains of about 1% with the atoms relaxed, at 0 K", "program": "dft", "known_error": "In our tests of r²SCAN on semiconductors and insulators without moments, the bulk modulus was typically 6% from the measured one (167 crystals), and the shear modulus 4%, mostly too high (57)."}, "notes": ["The constants are the independent ones, in Voigt's notation, with x along a and y in the plane of a and b.", "The first three moduli are a polycrystal's, as Hill's means of Reuss's and Voigt's bounds, and they give the sound speeds and the Debye temperature. The hydrostatic bulk modulus is a single crystal's, in the limit of zero pressure. The minimum conductivity is Cahill's estimate of what vibrations alone would carry in the same solid fully disordered, at high temperature, and isn't the crystal's.", "An elastically stable crystal can still have unstable vibrations.", "The values leave out spin–orbit coupling.", "The remaining notes are on the crystal's structure and ground state.", "The gap of a halide in r²SCAN is typically 25 to 35% too narrow, by our tests."], "values": {"bulk_modulus_GPa": 42.4, "shear_modulus_GPa": 23.9, "young_modulus_GPa": 60.3, "poisson_ratio": 0.26, "elastically_stable": true, "elastic_constants_GPa": {"C11": 80.7, "C12": 23.8, "C13": 15.3, "C33": 114, "C44": 15.4, "C14": -5.4, "C15": 0.2}, "density_g_per_cm3": 6.32, "hydrostatic_bulk_modulus_GPa": 42.1, "bulk_modulus_bounds_GPa": [42.1, 42.7], "shear_modulus_bounds_GPa": [21.1, 26.6], "universal_anisotropy_index": 1.3, "bulk_over_shear_modulus": 1.78, "young_moduli_along_x_y_z_GPa": [69.5, 69.5, 109], "linear_compressibilities_along_x_y_z_per_TPa": [8.62, 8.62, 6.47], "longitudinal_sound_speed_km_per_s": 3.43, "transverse_sound_speed_km_per_s": 1.94, "mean_sound_speed_km_per_s": 2.16, "debye_temperature_K": 260, "minimum_lattice_thermal_conductivity_W_per_m_K": 0.67}, "structure": {"cell": {"a": 7.449, "c": 7.517}, "sites": [["Ba", "3a", 0, 0, 0], ["Pb", "3b", 0, 0, 0.5], ["F", "18f", 0.059, 0.2379, 0.6768]], "relaxed_in": "r²SCAN", "starting_structure": "a calculated one from the Materials Cloud three-dimensional crystals database, as copied in the data set Massive Atomic Diversity"}, "ground_state": {"method": "r²SCAN", "program": "dft", "energy_above_hull_meV_per_atom": 0, "magnetic_order": "none"}, "run_times": {"this_property": ["r²SCAN relaxation in a fixed cell for the elastic constants, 4 runs (8 atoms, 160 k-points): from 9 s (4 steps) to 14 s (3 steps) on 16 vCPUs (AMD EPYC), summing to 45 s.", "r²SCAN relaxation in a fixed cell for the elastic constants (8 atoms, 160 k-points, 1 step): 9 s on 4 vCPUs (AMD EPYC).", "Together these used 13 vCPU-minutes."]}}